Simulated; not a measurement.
{"formula": "C6H3Li2N3O7", "space_group": "P2_1", "property": "lattice thermal conductivity", "of": {"temperature_K": 300}, "method": {"name": "the phonons' Boltzmann equation with three-phonon, four-phonon and isotope scattering, and wave-like tunnelling between branches, on forces from r²SCAN+rVV10", "program": "The DFT code, phono3py 4.13 and FourPhonon 1.3, with our own scripts for the force constants", "known_error": "In our tests near 300 K, some in PBEsol, crystals that were too anharmonic for this method or had imaginary modes came out at 0.3 to 4 times the measured value."}, "notes": ["An element's sites are numbered in the order in which the structure lists them.", "Wavevectors q are in the reciprocal axes of the conventional cell.", "The remaining notes are on the crystal's structure and ground state.", "The gap in r²SCAN+rVV10 is typically 20 to 30% too narrow, by our tests."], "caution": "Some of these results are doubtful; see the notes after them.", "values": {"conductivity_W_per_m_K": null}, "structure": {"cell": {"a": 4.637, "b": 15.447, "c": 5.984, "beta": 96.22}, "sites": [["Li", "2a", 0.1692, 0, 0.3032], ["Li", "2a", 0.2663, 0.9301, 0.8617], ["C", "2a", -0.0008, 0.261, 0.0615], ["C", "2a", 0.1037, 0.1764, 0.1024], ["C", "2a", 0.0597, 0.3234, 0.8754], ["C", "2a", 0.1444, 0.6689, 0.5857], ["C", "2a", 0.2541, 0.7518, 0.6304], ["C", "2a", 0.2954, 0.1227, 0.9631], ["O", "2a", 0.0812, 0.8911, 0.1407], ["O", "2a", -0.0097, 0.4705, 0.4049], ["O", "2a", 0.3112, 0.0446, 1.0066], ["O", "2a", 0.2507, 0.3038, 0.744], ["O", "2a", 0.4282, 0.1602, 0.8147], ["O", "2a", 0.3659, 0.4154, 0.2729], ["O", "2a", 0.4146, 0.491, 0.5815], ["N", "2a", -0.0278, 0.6321, 0.7203], ["N", "2a", 0.1824, 0.7961, 0.8049], ["N", "2a", 0.2616, 0.4588, 0.4197], ["H", "2a", 0.2006, 0.6321, 0.4426], ["H", "2a", 0.3428, 0.2367, 0.7814], ["H", "2a", 0.4002, 0.7832, 0.5257]], "relaxed_in": "r²SCAN+rVV10", "starting_structure": "a measured one from the Crystallography Open Database"}, "ground_state": {"method": "r²SCAN+rVV10", "program": "dft", "energy_above_hull_meV_per_atom": 351, "magnetic_order": "none"}, "notes_on_the_results": {"notes": ["The conductivity isn't settled, since the calculation gives its phonons a mean width of 25.4% of their frequencies, counting none as over 100%, which is too wide for the method, whose limit is 8%. That width may be the method's error, since the crystal has stiff bonds, with phonons up to 3196 cm⁻¹, and where such bonds swing, as in a molecular ion, this method can overstate four-phonon scattering. Without four-phonon scattering, whose calculated rates are unsure once they are so high, the mean width would be 4.4%. The fitted force constants give no imaginary phonon.", "The solution itself came to 1.22 W/(m K), as a mean over directions. That and the figures below may be far off, and count as no values. In our tests, crystals that were too anharmonic mostly came out at 0.4 to 0.9 times their measured conductivities, but CuI at 4 times. The force constants were fitted to the forces in 142 randomly displaced supercells, with Born charges found by perturbation theory with r²SCAN.", "By direction, the solution came to 0.99 W/(m K) along a, 1.47 along b and 1.31 along c, and its principal values are 0.61, 1.47 and 1.59. The lowest lies 32° from the normal to b and c.", "The heat capacity is 1.99 MJ/(m³ K). In displacements as large as classical thermal motion's, the cubic forces are 12% of the harmonic ones. The strongest bonds set that figure, which says little of a loosely held atom. Over all the modes, most of which carry little heat, the phonons' widths are on average 25.4% of their frequencies, and would be 4.4% without four-phonon scattering. Four-phonon collisions make 64% of the scattering of those that carry the heat.", "Half of the heat is carried by phonons below 44 cm⁻¹, and nine tenths below 312, in a spectrum that reaches 3196 and whose widest gap runs from 1775 to 3166. Half is carried by free paths of over 1.3 nm, in modes that hold 1.1% of the heat capacity. Half is carried by phonons that are faster than 1.8 km/s, and half by those that live longer than 0.64 ps. These medians follow whichever modes still carry the heat, so more scattering can raise them. Those figures are of the mean over directions. In the worst one, half of the heat is carried by modes that hold 0.65% of the heat capacity, and the carriers' velocities have a median component that way of 1.2 km/s, and their lifetimes a median of 0.59 ps. In the best, those are 0.46%, 1.5 km/s and 0.94 ps.", "By frequency, in steps of 50 cm⁻¹ from zero, the shares of the heat are 57, 22, 6, 3, 2, 0, 2, 3 and 2%, with 3% above 450. By branch, counted from the lowest at each wavevector, the first 6 carry 29, 16, 9, 6, 4 and 8%, and the other 120 together 28%.", "These are the 8 modes with the largest shares of the heat on this mesh of 105 wavevectors, each with its number of equivalent wavevectors, its frequency, speed and lifetime, and their joint share: branch 1 at q = (0, 1/3, 1/5), ×4, 25 cm⁻¹, 2.1 km/s, 2.5 ps, 6.1%; branch 6 at q = (1/7, 1/3, −1/5), ×4, 70 cm⁻¹, 2.6 km/s, 1.5 ps, 4.7%; branch 2 at q = (0, 1/3, 0), ×2, 17 cm⁻¹, 2.4 km/s, 3.5 ps, 3.9%; branch 1 at q = (1/7, 1/3, 1/5), ×4, 29 cm⁻¹, 2.1 km/s, 1.9 ps, 3.7%; branch 1 at q = (1/7, 0, −1/5), ×2, 20 cm⁻¹, 1.6 km/s, 4.3 ps, 3.2%; branch 2 at q = (1/7, 0, 0), ×2, 28 cm⁻¹, 2.6 km/s, 1.6 ps, 3.2%; branch 1 at q = (1/7, 1/3, −1/5), ×4, 24 cm⁻¹, 1.7 km/s, 2.0 ps, 2.8%; branch 1 at q = (0, 0, 1/5), ×2, 20 cm⁻¹, 1.7 km/s, 2.7 ps, 2.6%. The modes nearest Γ also stand for the longer waves that the mesh misses, so their shares, and those of the lowest frequencies, depend on the mesh. The four-phonon rates are sampled at random, so the lifetime and share of a mode that is scattered mostly that way can be far off.", "It would be 38% higher without four-phonon scattering, the same with one isotope of each element, and the same by relaxation times, which treat every collision as resisting the flow. Tunnelling between modes gives 90% of it, or 1.1 W/(m K), which is left out of the shares of the heat above. In grains of 100 nm, whose walls scatter every phonon, it is 1.22 W/(m K), or 100% as much. That includes 1.1 W/(m K) of tunnelling, which was calculated again with the walls' scattering added to the modes' widths. Of the heat in those grains, tunnelling aside, half is carried below 45 cm⁻¹ and nine tenths below 313, and the lowest three branches carry 54%. With tunnelling, the conductivity within such a grain is 0.99 W/(m K) along a, 1.47 along b and 1.31 along c. Tunnelling isn't calculated again for the mean values without four-phonon scattering and with one isotope of each element, but is held at 1.1 W/(m K).", "By the fitted force constants, the lowest optical mode at Γ is 34 cm⁻¹, with 55% of its kinetic energy on O (14% on O4 and 11% on O6), 25% on C and 15% on N; and the lowest mode of the waves that double the cell, at q = (0, 1/2, 0), is 15 cm⁻¹, with 51% of its kinetic energy on O, 25% on C and 17% on N. Under 40 cm⁻¹ the fit can be off by tens of cm⁻¹, and can hide a weak instability. A mode can be low because its atoms are heavy, so these shares needn't show which atom is held most loosely.", "At 300 K its phonons are strongly damped. Heat then also shifts their frequencies, which is left out, and can change the value by a third or more. The widths and the four-phonon share may be too high, and the conductivity too low, since the crystal has stiff bonds, with phonons up to 3196 cm⁻¹, and where such bonds swing, as in a molecular ion, this method can overstate four-phonon scattering. Hydrogen's zero-point motion is large, and its effect on the force constants is left out. In our test, r²SCAN gave LiH 1.5 times its measured conductivity, and NaH 3 times a pressed pellet's.", "In its harmonic spectrum, by frozen waves, a mode at Γ or on the zone's boundary is too soft, beside the calculation's noise, to be sure of its frequency or that it's real.", "The remaining notes are on the crystal's structure and ground state.", "Its volume ends 5% smaller than in the measured structure from which it began."]}, "run_times": {"this_property": ["Drawing of randomly displaced supercells: 14 s on 4 vCPUs (AMD EPYC).", "r²SCAN+rVV10 single point, 146 runs: from 6 s (168 atoms, 2 k-points) to 47 s (210 atoms, 4 k-points) on 16 vCPUs, summing to 43 min.", "r²SCAN DFPT permittivity and Born charges with their ground state (42 atoms, 20 k-points, further k-points of its own for the field's response): 18 s on 16 vCPUs (Intel Xeon).", "phono3py and FourPhonon, phonon Boltzmann transport with three-phonon scattering and randomly sampled four-phonon processes, after a fit of force constants to given forces (42 atoms, 105 three-phonon q-points): 58 min on 16 vCPUs (Intel Xeon).", "Together these used 27 vCPU-hours."]}}